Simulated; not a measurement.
{"step": "CH* → C* + H*", "face": "Rh(111)", "about": "Part of a network of reactions for the thermal atomic layer deposition of Rh on itself. The slab was cut from the crystal at rev-vdW-DF2's lattice (a = 3.811 Å), and is 6.6 Å thick, with its lowest 50% of atoms held. In rev-vdW-DF2's tests of this slab with Cl, CO and an adatom, a finer k-mesh than the energies' moved an energy of adsorption by up to 0.01 eV (0.6%), a wider cell (where the site was the same) by 0.04 eV (2.1%), and more held layers by 0.06 eV (3.0%), where the percentages are of those energies' mean size. The clean slab has no moment in rev-vdW-DF2, but r²SCAN+rVV10 has a magnetic state that is 3 meV an atom lower, which isn't used.", "method": "Plane-wave PAW DFT in our DFT code. rev-vdW-DF2 made the structures and vibrations, from starts that learned potentials proposed, and r²SCAN+rVV10, optB88-vdW and RPBE are single points on those structures. optB88-vdW is close kin to rev-vdW-DF2, so their agreement shows little, and RPBE has no dispersion, so it binds large fragments too weakly. A star marks what is adsorbed. Each fragment is alone in its cell on a clean face, where a film that grows is crowded and rough. Energies are electronic, with no zero-point energy unless they say so. The slab is Rh64, with its lowest 32 atoms held, in a cell of 1.01 nm² by 22.5 Å, with a dipole correction. Its k-mesh is 2×2 shifted for structures and 3×3 shifted for energies, which are extrapolated from a Gaussian smearing of 0.2 eV. Each energy had a search for lower electronic states. rev-vdW-DF2's also tested for a magnet, and the other methods have spin only where it found one. Wavenumbers are with the slab held still, so by the reduced mass the stretch of a bond to one of its atoms is too low, by up to about half where that atom is much the lighter. Reactants and products are each at their lowest found, and apart, from runs that aren't among those timed here. Atoms count as bonded within 1.22 times the sum of their covalent radii plus 0.1 Å, and hollows of different stacking aren't told apart.", "search": "The learned potential PET-MAD began 18 scans and 40 guesses with the bonds half made, and refined the lowest, which it also tried at 24 other places. Another learned potential climbed from 32 copies of the lowest tops. DFT tried 3 of the lowest paths, and a lower one may exist. Moves between sites and conformers are taken to be faster than the step. One calculator jumped between all these structures, which is the likely cause of any warning on its trajectory's energy.", "known_errors": ["Against 15 barriers of small molecules on Ru, Rh, Ir and NiAl, derived from measurements (three are those of functionals that match molecular beams, one of them RPBE), the mean absolute error was 0.41 eV (46% of the mean size) in rev-vdW-DF2, 0.50 (55%) in r²SCAN+rVV10, 0.35 (39%) in optB88-vdW and 0.16 (18%) in RPBE. On average rev-vdW-DF2 put the 7 from the gas 0.56 eV (77%) too low, the 5 splittings on the surface 0.29 eV (31%) too low and the 3 recombinations 0.28 eV (22%) too high. In rev-vdW-DF2, 29 differences between them of over 0.2 eV (0.87 on average) were 58% off, and 86% had the right sign. So rev-vdW-DF2 missed our pass mark (0.2 eV and 25%, with differences under 50% off and 85% right in sign). RPBE met it. Trends between faces are barely tested. No measured case had a halogen, a precursor or a large ligand, or was on Mo or a silicide.", "A random 162 steps were searched again on PET-MAD alone, about three times as hard and from another seed. In rev-vdW-DF2 its top was over 0.1 eV lower (about 14% of a typical barrier) in 24, and that much higher in 11. Only 10 of the lower ones were converged saddles that lead to the products, and those were at most 0.5 eV lower.", "As a test of the program alone, VASP made r²SCAN+rVV10 single points on the same structures for 1099 steps of smaller fragments without spin. Its barriers differed from our DFT code's by a mean 0.004 eV (0.6% of their mean size), and by at most 0.03."], "outcome": "The top is a saddle that was converged on DFT's forces, with a negative curvature along its mode. DFT relaxations from its two sides gave the structures before and after it. Those could stop at 0.05 eV/Å, so either may be a shelf and no true minimum.", "top_above_the_reactants_eV": {"rev-vdW-DF2": 1.03, "r²SCAN+rVV10": 0.98, "optB88-vdW": 1.09, "RPBE": 1.1, "range": "0.12 eV, 11% of their mean size (0.11 eV without RPBE)"}, "reaction_energy_eV": {"rev-vdW-DF2": 0.28, "r²SCAN+rVV10": 0.17, "optB88-vdW": 0.35, "RPBE": 0.37, "range": "0.20 eV, 68% of their mean size (0.18 eV without RPBE)", "signs": "agree"}, "rates": {"about": "By transition-state theory, at kT/h over the highest in free energy of the top and the two sides, with no tunnelling, diffusion or count of equivalent paths. Where two fragments meet, a constant is per site, and is to be multiplied by both coverages. The adsorbate's atoms vibrate harmonically on a rigid slab, with imaginary modes and those under 50 cm⁻¹ raised to that, which understates the entropy of what is loosely bound.", "°C": [200, 300, 400], "forward": {"rev-vdW-DF2_zero_point_change_to_the_top_eV": -0.13, "rev-vdW-DF2_prefactor_over_the_top_at_300_°C_per_s": "1.2e+13", "log10_rate_constant_per_s": {"rev-vdW-DF2": [3.4, 5.2, 6.4], "r²SCAN+rVV10": [3.9, 5.6, 6.8], "optB88-vdW": [2.8, 4.6, 5.9], "RPBE": [2.7, 4.5, 5.9], "range": [1.2, 1.1, 0.9], "range_without_RPBE": [1.1, 1.0, 0.9]}}, "backward": {"rev-vdW-DF2_zero_point_change_to_the_top_eV": -0.03, "rev-vdW-DF2_prefactor_over_the_top_at_300_°C_per_s": "1.4e+13", "log10_rate_constant_per_s": {"rev-vdW-DF2": [5.5, 6.9, 7.9], "r²SCAN+rVV10": [4.7, 6.2, 7.3], "optB88-vdW": [5.5, 6.9, 7.9], "RPBE": [5.6, 7.0, 8.0], "range": [0.9, 0.8, 0.7], "range_without_RPBE": [0.8, 0.7, 0.6]}}}, "in_rev-vdW-DF2": {"apart": {"CH*": "C to 3 Rh", "C*": "C to 3 Rh", "H*": "H to 3 Rh"}, "along_the_path": {"before": {"eV_against_the_top_on_the_structures_mesh": -1.02, "parting_C1–H2_Å": 1.1, "bonded": "C to 3 Rh"}, "top": {"eV_against_the_top_on_the_structures_mesh": 0.0, "parting_C1–H2_Å": 1.61, "bonded": "C to 3 Rh; H to 1 Rh"}, "after": {"eV_against_the_top_on_the_structures_mesh": -0.76, "parting_C1–H2_Å": 3.26, "bonded": "C to 3 Rh; H to 3 Rh"}}, "at_the_top": {"bonds_to_the_slab_Å": {"C1–Rh(s)": [1.89, 1.89, 1.94], "H2–Rh(s)": [1.63]}, "bader_charge_e": -0.34, "bader_charges_e": {"C1": -0.37, "H2": 0.04}, "work_function_eV": {"clean": 5.43, "with_it": 5.43}, "d_band_centre_of_the_bonded_atoms_when_clean_eV": -1.77, "largest_move_of_a_slab_atom_Å": 0.12, "wavenumbers_cm-1": "853i 350 484 523 544 1800", "structure_Å": "C1 0.00 0.00 1.08; H2 -0.03 1.48 1.72; Rh(s) -1.42 -0.76 0.09; Rh(s) 1.42 -0.76 0.09; Rh(s) 0.00 1.68 0.10"}}, "run_times": ["a search for a fragment's poses with the learned potential PET-MAD (66 atoms): 58 s on 16 vCPUs (AMD EPYC).", "a search for a step's saddles with the learned potential PET-MAD (66 atoms): 444 s on 16 vCPUs (AMD EPYC).", "rev-vdW-DF2 search for a saddle and its ends in our DFT code, with the learned potential PET-MAD choosing the steps (66 atoms): 635 s on 16 vCPUs (AMD EPYC).", "rev-vdW-DF2 relaxation of a slab in our DFT code (64 atoms): 27 s on 16 vCPUs (AMD EPYC).", "rev-vdW-DF2 single point on a slab in our DFT code, with a search for lower electronic states, 3 runs (64 to 66 atoms): 21 to 254 s each on 16 vCPUs (AMD EPYC).", "r²SCAN+rVV10 single point on a slab in our DFT code, with a search for lower electronic states, 2 runs (64 to 66 atoms): 103 to 118 s each on 16 vCPUs (AMD EPYC).", "optB88-vdW single point on a slab in our DFT code, with a search for lower electronic states, 2 runs (64 to 66 atoms): 43 to 45 s each on 16 vCPUs (AMD EPYC).", "RPBE single point on a slab in our DFT code, with a search for lower electronic states, 2 runs (64 to 66 atoms): 26 to 32 s each on 16 vCPUs (AMD EPYC).", "searches for saddles and their ends with a learned potential, and not DFT (66 atoms): 23 s on one shared H100.", "rev-vdW-DF2 force constants of an adsorbate by finite differences in our DFT code (66 atoms): 118 s on 16 vCPUs (AMD EPYC)."]}